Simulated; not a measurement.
{"material": "amorphous SiO₂/largely crystalline HfO₂ with an oxide layer of 75% Lu and 25% V", "family": "dipole layers between amorphous silica and largely crystalline hafnia", "design": {"dopant": "Lu", "codopant": "V", "share": 25}, "added_cations_1e14_per_cm2": {"Lu": 5.44, "V": 1.81}, "method": "Learned potentials made this structure. NEP89 quenched the two films, and PET-MAD relaxed them, and then, with every mass set to 25 u, melted the middle of the stack at 5000 K, held it at 3200 K for 4.5 ps, cooled it to 1400 K in 9 ps and then to 100 K, and relaxed it. r²SCAN at 500 eV (PAW, Γ point, dipole correction) then relaxed it for up to 12 steps, towards 0.12 eV/Å. Atoms tagged 0 stayed where the potentials put them, and those tagged 2 moved as one body. The undoped stacks' and crystalline oxides' values were calculated beforehand in the DFT code, with the same PAW files. A threshold shift is the vacuum step of a blank, which is the same stack with a layer of HfO₂, less this stack's.", "check_against_measurements": "This method missed its check: for six elements, differences between mean shifts were 0.32 V off, where 0.25 was allowed and predicting no change gives 0.44. That supports a large change's direction, and not its size. The other quantities are unchecked. No measured shift was compared for Lu. No measured shift was compared for V.", "limits": "There is no silicon channel, gate metal or fixed charge, and the layer was put at the interface by hand. The potentials have no explicit long-range electrostatics. PET-MAD's energies favour large dipoles more than r²SCAN's do, so it probably exaggerates differences between layers. The slab's free faces can set its gap. The melt's height is fixed by an assumed volume for each oxide, which the added thickness mostly repeats.", "note": "This is one small glass. Its step scatters from glass to glass by 0.6 to 1.2 V, depending on the layer, so only the mean of many is a prediction. A state's shares are as the DFT code divides it among the atoms, and another division would give other shares.", "zero_of_the_shifts": "The blank only adds HfO₂ to HfO₂, which should shift nothing, yet its vacuum step lies 0.26 ± 0.05 V from that of the stack with no layer, for an unknown cause. So the zero of these shifts is unsure by about that much, and those from the blank were mostly more negative than the measured ones. This layer's mean shift is negative from the blank and positive from the stack with no layer, so the calculation doesn't show which way it moves a threshold.", "threshold_shift_of_all_cells_V": {"mean": -0.107, "standard_error": 0.081, "cells": 127, "mean_from_the_stack_with_no_layer": 0.166}, "r2SCAN": {"vacuum_step_hafnia_less_silica_eV": -1.913, "slab_gap_eV": 2.561, "highest_filled_state_shares": {"O": 0.92, "Si": 0.02, "Hf": 0.0, "Lu": 0.05, "V": 0.01}, "lowest_empty_state_shares": {"O": 0.29, "Si": 0.0, "Hf": 0.01, "Lu": 0.02, "V": 0.69}, "threshold_shift_V": 0.915, "largest_force_left_eV_per_angstrom": 0.379, "dopants": {"Lu": {"effective_coordination_number": 5.35, "oxygen_bond_angstrom": 2.206, "share_of_its_oxygens_on_Si": 0.45, "share_of_its_oxygens_on_Hf": 0.55}, "V": {"effective_coordination_number": 3.86, "oxygen_bond_angstrom": 1.711, "share_of_its_oxygens_on_Si": 0.25, "share_of_its_oxygens_on_Hf": 0.25}}, "Si_O_Si_bridges": 40, "oxygens_on_one_Si": 16, "O_O_bonds": 0}, "structure_from_the_learned_potentials": {"cell_angstrom": [10.5, 10.5, 30.0], "elements": "O O Si Si Si Si O Si O O O Si O O O O O O O O Si Si Si Si O O O O O O O Si O O O O O O Si O Si O O O Si Si Si Si O O Si Si Si O O O Si O O O O O O Si Si Si O O O O O O Hf O O O Hf O Hf O O Hf Hf O Hf O O O O Hf O Hf Hf O O O O O O O O O O O O O O O O Hf O O Hf Hf O Hf O O O O Hf Hf Hf O Hf Hf Hf Hf O O O O O O Hf O O O O Hf Hf O O Hf O O O O O O O Lu O Lu O O Lu Lu O Lu O V V Lu O O", "tags": "0100001111100111010100100100001000100110110110111110111110110001001100001121112222212221222111221122212121111112122221121212122112112221121121211111111111111111111111", "positions_angstrom": [[1.488, 1.186, 7.265], [3.313, 1.333, 10.262], [5.208, 3.607, 6.609], [2.001, 6.512, 8.83], [0.108, 1.765, 7.959], [2.524, 10.424, 7.039], [8.936, 2.68, 11.354], [8.544, 7.134, 17.335], [0.843, 1.378, 11.865], [6.006, 0.25, 12.706], [5.081, 8.274, 12.78], [10.142, 4.735, 8.259], [2.964, 9.984, 8.558], [9.178, 7.828, 10.507], [4.682, 9.661, 10.584], [3.162, 9.275, 14.331], [0.076, 7.246, 5.465], [8.767, 7.576, 13.142], [6.92, 10.474, 6.478], [7.786, 9.402, 14.815], [5.449, 0.636, 6.811], [6.545, 5.991, 6.751], [7.082, 3.341, 15.906], [3.738, 6.014, 6.474], [5.057, 3.62, 8.225], [6.811, 3.969, 10.209], [7.717, 6.801, 5.995], [5.443, 2.107, 6.132], [2.614, 6.814, 5.641], [1.752, 9.341, 6.107], [2.305, 7.093, 10.281], [5.653, 4.68, 9.289], [9.348, 0.839, 7.45], [1.266, 7.563, 7.834], [7.055, 8.963, 11.132], [9.539, 5.99, 7.439], [3.376, 6.123, 8.059], [1.339, 9.031, 11.823], [8.324, 4.102, 10.748], [9.103, 8.836, 6.58], [5.699, 9.45, 11.845], [0.2, 1.79, 9.539], [10.342, 3.314, 7.479], [10.373, 9.135, 14.633], [3.853, 7.878, 13.756], [9.23, 7.217, 6.395], [2.505, 1.85, 11.59], [8.981, 8.3, 14.573], [5.811, 9.578, 17.173], [9.166, 4.41, 9.443], [9.963, 1.469, 10.928], [4.172, 0.146, 9.436], [1.665, 7.477, 11.727], [4.319, 7.173, 15.157], [8.501, 5.4, 11.709], [0.376, 6.504, 11.942], [9.298, 6.826, 11.817], [7.96, 9.428, 8.675], [6.448, 3.802, 14.467], [9.184, 0.047, 10.823], [6.523, 4.466, 6.183], [3.907, 4.44, 6.046], [3.986, 0.092, 6.292], [8.361, 9.223, 10.256], [1.427, 7.761, 6.217], [8.323, 10.082, 7.248], [7.323, 6.43, 18.237], [2.691, 7.092, 12.938], [5.176, 6.732, 6.284], [1.083, 5.178, 8.87], [6.45, 5.825, 8.401], [5.37, 0.556, 8.431], [9.209, 9.823, 19.163], [5.363, 7.843, 19.973], [7.508, 4.228, 22.712], [3.952, 5.243, 18.736], [5.94, 9.598, 19.277], [1.99, 10.019, 17.094], [7.508, 8.009, 24.091], [0.513, 6.762, 22.51], [4.008, 4.234, 22.722], [5.759, 5.344, 22.996], [4.006, 8.012, 24.097], [0.974, 4.986, 18.91], [5.758, 0.1, 23.004], [0.508, 4.233, 22.722], [9.258, 1.463, 24.484], [5.915, 4.08, 16.86], [2.257, 1.468, 24.491], [4.008, 2.764, 24.115], [5.758, 1.465, 24.482], [0.566, 6.541, 20.1], [7.38, 6.758, 20.286], [4.051, 1.289, 15.575], [2.258, 9.16, 24.528], [2.258, 3.912, 24.535], [3.689, 3.423, 14.054], [9.268, 0.521, 17.089], [9.254, 3.908, 24.533], [0.511, 9.487, 22.712], [4.0, 1.514, 22.528], [1.33, 1.626, 15.074], [2.257, 6.717, 24.475], [2.214, 5.557, 20.997], [7.507, 1.51, 22.526], [9.186, 5.859, 20.719], [7.429, 0.595, 18.896], [0.774, 2.758, 17.718], [7.75, 8.692, 20.087], [7.487, 10.412, 16.418], [5.709, 0.243, 20.913], [3.996, 6.763, 22.511], [5.64, 4.022, 18.933], [0.51, 8.01, 24.096], [5.76, 9.156, 24.523], [2.258, 0.106, 23.009], [7.508, 9.483, 22.705], [0.085, 8.499, 19.732], [7.559, 3.539, 19.013], [4.006, 9.487, 22.712], [0.609, 0.978, 16.896], [0.508, 2.763, 24.116], [4.052, 1.488, 20.341], [9.259, 6.713, 24.464], [0.579, 1.782, 20.524], [9.258, 5.344, 22.996], [2.258, 5.35, 23.0], [3.902, 6.488, 20.346], [5.813, 5.426, 20.701], [5.761, 3.91, 24.534], [5.735, 2.727, 20.558], [2.274, 0.318, 20.926], [5.756, 6.716, 24.462], [0.51, 1.515, 22.529], [7.508, 2.761, 24.112], [6.834, 1.688, 15.743], [9.232, 0.474, 20.893], [9.257, 9.153, 24.521], [9.55, 2.951, 20.216], [7.668, 1.999, 20.394], [9.26, 0.1, 23.005], [4.208, 2.613, 18.586], [7.506, 6.756, 22.508], [2.453, 3.799, 18.418], [8.666, 7.098, 15.705], [8.413, 8.753, 17.576], [2.468, 7.53, 19.479], [2.292, 2.775, 20.199], [3.095, 1.194, 12.953], [4.649, 5.411, 13.007], [9.816, 6.438, 18.035], [2.051, 9.517, 19.242], [4.515, 5.157, 10.322], [4.76, 5.061, 15.146], [4.047, 10.386, 18.981], [5.171, 3.038, 11.906], [1.373, 10.19, 13.492], [3.879, 9.697, 16.263], [2.92, 3.74, 16.358], [9.489, 4.198, 18.224], [2.536, 3.49, 11.617], [4.149, 4.321, 11.836], [2.888, 2.47, 15.174], [5.428, 1.89, 13.697], [8.559, 3.684, 16.383], [0.471, 0.494, 18.969]]}, "structure_after_r2SCAN": {"cell_angstrom": [10.5, 10.5, 30.0], "elements": "O O Si Si Si Si O Si O O O Si O O O O O O O O Si Si Si Si O O O O O O O Si O O O O O O Si O Si O O O Si Si Si Si O O Si Si Si O O O Si O O O O O O Si Si Si O O O O O O Hf O O O Hf O Hf O O Hf Hf O Hf O O O O Hf O Hf Hf O O O O O O O O O O O O O O O O Hf O O Hf Hf O Hf O O O O Hf Hf Hf O Hf Hf Hf Hf O O O O O O Hf O O O O Hf Hf O O Hf O O O O O O O Lu O Lu O O Lu Lu O Lu O V V Lu O O", "tags": "0100001111100111010100100100001000100110110110111110111110110001001100001121112222212221222111221122212121111112122221121212122112112221121121211111111111111111111111", "positions_angstrom": [[1.488, 1.186, 7.265], [3.295, 1.362, 10.176], [5.208, 3.607, 6.609], [2.001, 6.512, 8.83], [0.108, 1.765, 7.959], [2.524, 10.424, 7.039], [8.928, 2.707, 11.356], [8.602, 6.895, 17.301], [0.796, 1.321, 11.825], [5.867, 0.064, 12.883], [4.971, 8.095, 12.707], [10.142, 4.735, 8.259], [2.964, 9.984, 8.558], [9.109, 7.824, 10.518], [4.636, 9.679, 10.617], [3.066, 9.173, 14.246], [0.076, 7.246, 5.465], [8.98, 7.624, 13.17], [6.92, 10.474, 6.478], [7.669, 9.164, 14.882], [5.449, 0.636, 6.811], [6.545, 5.991, 6.751], [6.7, 3.096, 15.947], [3.738, 6.014, 6.474], [5.057, 3.62, 8.225], [6.796, 3.949, 10.212], [7.717, 6.801, 5.995], [5.443, 2.107, 6.132], [2.614, 6.814, 5.641], [1.752, 9.341, 6.107], [2.317, 7.1, 10.275], [5.653, 4.68, 9.289], [9.348, 0.839, 7.45], [1.266, 7.563, 7.834], [6.998, 8.966, 11.153], [9.539, 5.99, 7.439], [3.376, 6.123, 8.059], [1.127, 8.899, 11.837], [8.304, 4.126, 10.755], [9.103, 8.836, 6.58], [5.616, 9.355, 11.882], [0.164, 1.786, 9.539], [10.342, 3.314, 7.479], [10.274, 9.315, 14.863], [3.74, 7.752, 13.707], [9.23, 7.217, 6.395], [2.451, 1.772, 11.51], [9.003, 8.27, 14.651], [5.546, 9.204, 17.164], [9.17, 4.456, 9.469], [9.905, 1.468, 10.914], [4.172, 0.146, 9.436], [1.569, 7.38, 11.684], [4.121, 7.066, 15.151], [8.398, 5.428, 11.737], [0.321, 6.346, 11.783], [9.276, 6.81, 11.804], [7.96, 9.428, 8.675], [6.051, 3.621, 14.546], [9.1, 0.064, 10.829], [6.523, 4.466, 6.183], [3.907, 4.44, 6.046], [3.986, 0.092, 6.292], [8.303, 9.222, 10.264], [1.427, 7.761, 6.217], [8.323, 10.082, 7.248], [7.424, 6.026, 18.139], [2.547, 6.992, 12.922], [5.176, 6.732, 6.284], [1.083, 5.178, 8.87], [6.45, 5.825, 8.401], [5.37, 0.556, 8.431], [8.865, 9.327, 19.314], [5.05, 7.284, 19.684], [7.135, 3.774, 22.685], [3.561, 4.771, 18.795], [5.584, 9.133, 19.227], [1.664, 9.513, 17.033], [7.135, 7.554, 24.064], [0.14, 6.308, 22.482], [3.635, 3.779, 22.694], [5.386, 4.89, 22.968], [3.633, 7.557, 24.069], [0.487, 4.397, 19.016], [5.385, -0.354, 22.976], [0.135, 3.778, 22.694], [8.885, 1.008, 24.456], [5.537, 3.786, 16.941], [1.884, 1.013, 24.464], [3.635, 2.309, 24.088], [5.385, 1.01, 24.454], [0.253, 6.108, 20.09], [7.041, 6.256, 20.189], [3.675, 1.067, 15.699], [1.885, 8.706, 24.5], [1.885, 3.458, 24.507], [3.295, 3.166, 14.154], [8.852, 0.51, 16.939], [8.881, 3.454, 24.506], [0.138, 9.032, 22.684], [3.627, 1.06, 22.501], [1.068, 1.396, 15.01], [1.884, 6.263, 24.447], [1.873, 5.103, 20.968], [7.134, 1.056, 22.499], [8.828, 5.378, 20.634], [7.096, 0.142, 18.9], [0.649, 2.179, 17.59], [7.363, 8.196, 20.099], [7.178, 10.205, 16.431], [5.308, -0.275, 20.889], [3.623, 6.308, 22.483], [5.178, 3.52, 18.96], [0.137, 7.556, 24.069], [5.387, 8.702, 24.496], [1.885, -0.348, 22.982], [7.135, 9.028, 22.678], [-0.247, 8.098, 19.964], [7.132, 3.16, 19.078], [3.633, 9.033, 22.684], [0.24, 0.428, 16.677], [0.135, 2.309, 24.088], [3.656, 0.982, 20.316], [8.886, 6.258, 24.436], [0.211, 1.291, 20.452], [8.885, 4.889, 22.968], [1.885, 4.896, 22.973], [3.554, 6.053, 20.324], [5.454, 4.972, 20.689], [5.388, 3.455, 24.506], [5.332, 2.218, 20.562], [1.885, -0.179, 20.878], [5.383, 6.261, 24.434], [0.137, 1.06, 22.501], [7.135, 2.307, 24.084], [6.428, 1.452, 15.757], [8.863, 0.066, 20.917], [8.884, 8.699, 24.494], [9.183, 2.457, 20.11], [7.294, 1.561, 20.375], [8.886, -0.354, 22.977], [3.783, 2.111, 18.575], [7.133, 6.302, 22.48], [2.021, 3.338, 18.471], [8.881, 6.971, 15.692], [8.274, 8.487, 17.564], [2.101, 7.066, 19.445], [1.926, 2.29, 20.259], [3.048, 0.996, 12.795], [4.339, 5.221, 13.113], [9.872, 6.276, 18.063], [1.661, 9.053, 19.145], [4.524, 5.137, 10.35], [4.371, 4.857, 15.24], [3.684, 9.888, 18.929], [5.071, 2.94, 11.97], [1.323, 10.172, 13.406], [3.61, 9.367, 16.28], [2.645, 3.665, 16.459], [9.001, 3.897, 18.293], [2.473, 3.41, 11.577], [4.068, 4.228, 11.798], [2.547, 2.307, 15.366], [5.058, 1.687, 13.751], [8.174, 3.468, 16.401], [0.042, -0.0, 18.854]]}, "run_times": ["melt and quench of 2 cells with the learned potential PET-MAD, 64 runs (166 atoms): 2,154 to 5,784 s each on 4 vCPUs (AMD EPYC, Intel Xeon).", "r²SCAN relaxation, 128 runs (166 atoms): 105 to 1,331 s each on 16 vCPUs (AMD EPYC, Intel Xeon).", "HSE06 single point, 4 runs (166 atoms): 448 to 877 s each on 16 vCPUs (AMD EPYC, Intel Xeon)."]}